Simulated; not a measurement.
{"formula": "C16H12BrMnN2O3S", "space_group": "P-1", "property": "effective masses", "method": {"name": "r²SCAN+rVV10 without spin–orbit coupling or phonons, as the bare bands' conductivity masses, averaged over each edge's carriers at 300 K", "program": "The DFT code and BoltzTraP2 26.3.1"}, "notes": ["A carrier's mass is the harmonic mean over directions.", "The distance to the next band is the least at one k-point, among the states within 0.1 eV of the edge.", "A density-of-states mass gives the effective density of states at 300 K, and can lie under the conductivity mass where a band isn't parabolic.", "Values are capped at 50 mₑ. A heavier mass is only rough, and the interpolation's noise can make it far too light.", "Coordinates of k are in the reciprocal axes of the conventional cell."], "caution": "The crystal's structure or ground state is in some doubt; see the notes after the results.", "values": {"electron_mass_mₑ": 16, "electron_masses_by_direction_mₑ": {"at 3° from a": 6.8, "at 6° from the normal to the ac plane": 29, "normal to the ab plane": "over 50"}, "electron_density_of_states_mass_mₑ": 8.1, "effective_density_of_conduction_states_at_300_K_per_cm3": 5.7e+20, "conduction_bottom_at": "zone-boundary point k = (0, 0.5, −0.5)", "distance_to_the_next_conduction_band_eV": 0.06, "hole_mass_mₑ": 4.1, "hole_masses_by_direction_mₑ": {"at 2° from a": 1.5, "at 18° from c": 39, "at 18° from the normal to the ac plane": "over 50"}, "hole_density_of_states_mass_mₑ": 5.5, "effective_density_of_valence_states_at_300_K_per_cm3": 3.3e+20, "valence_top_at": "zone-boundary point k = (0, 0.5, −0.5)", "distance_to_the_next_valence_band_eV": 0.05}, "structure": {"cell": {"a": 7.425, "b": 9.078, "c": 12.777, "alpha": 95.83, "beta": 91.49, "gamma": 104.46}, "sites": [["N", "2i", 0.0466, 0.3956, 0.2768], ["N", "2i", 0.1917, 0.2597, 0.4126], ["H", "2i", 0.0926, 0.7657, 0.0507], ["H", "2i", 0.1134, 0.5992, 0.3774], ["H", "2i", 0.2409, 0.3186, 0.9983], ["H", "2i", 0.2713, 0.0698, 0.4543], ["H", "2i", 0.2701, 0.6043, 0.558], ["H", "2i", 0.2966, 0.6804, 0.7998], ["H", "2i", 0.3604, 0.9029, 0.1468], ["H", "2i", 0.4234, 0.1948, 0.6242], ["H", "2i", 0.3966, 0.778, 0.036], ["H", "2i", 0.4201, 0.4669, 0.6815], ["H", "2i", 0.4394, 0.5455, 0.9258], ["H", "2i", 0.4322, 0.1595, 0.8582], ["Mn", "2i", 0.05, 0.1709, 0.2717], ["C", "2i", 0.0079, 0.6692, 0.0846], ["C", "2i", 0.0259, 0.5305, 0.8017], ["C", "2i", 0.0472, 0.9794, 0.2958], ["C", "2i", 0.0887, 0.8975, 0.8482], ["C", "2i", 0.089, 0.5945, 0.1557], ["C", "2i", 0.1144, 0.4791, 0.3637], ["C", "2i", 0.1812, 0.3795, 0.9436], ["C", "2i", 0.1945, 0.4082, 0.442], ["C", "2i", 0.2133, 0.5826, 0.8334], ["C", "2i", 0.2526, 0.1908, 0.1992], ["C", "2i", 0.2738, 0.1881, 0.4783], ["C", "2i", 0.273, 0.4858, 0.5382], ["C", "2i", 0.2921, 0.5065, 0.9038], ["C", "2i", 0.3588, 0.2594, 0.5749], ["C", "2i", 0.3566, 0.4097, 0.6061], ["C", "2i", 0.4189, 0.8074, 0.121], ["O", "2i", 0.0453, 0.8587, 0.3165], ["O", "2i", 0.1749, 0.9473, 0.9258], ["O", "2i", 0.3793, 0.1975, 0.1475], ["S", "2i", 0.3283, 0.6457, 0.1913], ["Br", "2i", 0.2535, 0.8727, 0.6323]], "relaxed_in": "r²SCAN+rVV10", "starting_structure": "a measured one from the Crystallography Open Database"}, "ground_state": {"method": "r²SCAN+rVV10", "program": "dft", "energy_above_hull_meV_per_atom": 277, "magnetic_order": "none"}, "notes_on_the_results": {"notes": ["Electrons, whose edge lies at the zone-boundary point k = (0, 0.5, −0.5): 6.82 mₑ at 3° from a, 28.9 at 6° from the normal to the ac plane and 250 normal to the ab plane, with a harmonic mean of 16.2. Their density-of-states mass, with all bands and valleys, is 8.06 mₑ. At the edge's own wavevector, the next band lies 0.12 eV higher. Among the states within 0.1 eV of the edge, that vertical distance falls to about 0.06 eV.", "Holes, whose edge lies at the zone-boundary point k = (0, 0.5, −0.5): 1.46 mₑ at 2° from a, 39.4 at 18° from c and 69 at 18° from the normal to the ac plane, with a harmonic mean of 4.13. Their density-of-states mass, with all bands and valleys, is 5.54 mₑ. At the edge's own wavevector, the next band lies 0.08 eV lower. Among the states within 0.1 eV of the edge, that vertical distance falls to about 0.05 eV.", "The remaining notes are on the crystal's structure and ground state.", "Its volume ends 8% smaller and its cell's c ends 6% shorter than in the measured structure from which it began. The calculation leaves out thermal and zero-point expansion.", "In our tests on crystals of molecules, so narrow a gap in r²SCAN+rVV10 was typically 25 to 40% narrower than HSE06's."], "on_the_method": {"known_error": "We have no test on crystals of molecules or on bands as narrow as its electrons' and holes', whose masses depend strongly on the functional, and whose real carriers often hop as small polarons."}}, "run_times": {"this_property": ["r²SCAN+rVV10 single point with band energies, 4 runs (72 atoms, 12 k-points): from 24 s (bands at 38 k-points) to 95 s (bands at 320 k-points) on 16 vCPUs (AMD EPYC), summing to 4.7 min.", "BoltzTraP2, band interpolation and Boltzmann transport (72 atoms, 6 bands, 238 irreducible k-points): 4 s on 4 vCPUs (AMD EPYC).", "Together these used 75 vCPU-minutes."]}}